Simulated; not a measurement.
{"film": "amorphous In–Ga–Zn oxide (In:Ga:Zn = 4:2:3)", "defect": "one H in an oxygen vacancy", "series": "Single H atoms in oxygen vacancies in amorphous In–Ga–Zn oxide (In:Ga:Zn = 4:2:3), from site to site", "method": "Plane-wave PAW DFT in our DFT code, at the one k-point (¼, ¼, ¼) and at the film's own fixed lattice. r²SCAN found the structures, with the middle of a smooth cutoff at 330 eV in the searches and then at 540 eV. HSE06, DD-PBE0 and HISS are single points at those structures, at 510 eV. DD-PBE0 has 1/ε∞ = 0.267 of exact exchange, by the film's calculated ε∞, and HISS is a double range-separated hybrid. An even number of electrons was relaxed without spin, and then tested for a lower magnetic state in r²SCAN, but in the hybrids only at saddles with a narrow gap. \"HSE06, relaxed\" is no single point, but has each structure converged again in HSE06. At each charge DFT relaxed starting structures about the site, and for a full shell that stayed there a learned potential proposed more. The lowest form at the site was taken, which needn't be the lowest in the cell. Where hops were searched, it then settled, step by step, into any lower minimum that it reaches with its electrons kept, either over less than 0.2 eV or, if that minimum is no hop away, by a way no higher than its lowest hop. Values are for the settled form unless they say otherwise. Only forms with the H on metal were searched, and a hydroxyl beside trapped electrons may lie lower. Further electrons count as the defect's if a metal within 4.2 Å of the H has a good share of them, so their trap may be a new bond beside it. Some starts at −1 moved metals or an O by 1 to 3 Å to make room for one, and how fast such a form arises is unknown. The learned potential followed up only the first round of those starts, and only where that gave a new or lower form. A formation energy has the Fermi level at the conduction edge, counts O from ½O₂ and H from ½H₂ at rest, and has Kumagai and Oba's correction for a charge's images. A level (q/q′) is the Fermi level at which those charges tie. Levels are counted from the same method's conduction edge in the perfect cell, with its atoms at rest, so a negative one is in the gap and a positive one in the band. That edge is at Γ, from a 2×2×2 mesh. Electrons that spread over more than a quarter of the atoms are the band's, and give no value. Atoms' shares and charges, lengths and harmonic wavenumbers are r²SCAN's. A free energy adds the ideal gas and three modes for each atom that comes or goes, and no other change in the film's vibrations or edges. To see whether the glass itself had relaxed, each full shell's form was undone, with any missing O put back in the best of up to 25 holes. A form one hop away wasn't, and may include such a gain. It's the end of one of the lowest few hops, and others may end lower. In, Ga and Zn count as bonded to O within 2.65, 2.35 and 2.5 Å, and to H within 2.45, 2.2 and 2.25. A bond to O is broken or made if it passes that by 0.15 Å on both sides. Coordinates are in Å from the O, the vacant site, the H or the middle of two H.", "film's_making": "The film is modelled by 6 cubic, periodic and stoichiometric cells of 168 atoms, with no surface and no hydrogen of their own. A learned potential cooled each from a melt, at 10 K/ps from 1,900 to 700 K, at no pressure. 2 more of this film's cells were dropped for beginning to crystallise. r²SCAN relaxed the cells to zero pressure, though a cube keeps a shear stress of about 1 GPa, and aged them: it put a vacancy (neutral, and +2) or a proton at each O, or a hydride beside each metal atom, relaxed, undid that and relaxed again, and kept any form that was over 0.04 eV lower with no O–O or metal–metal bond. A wider search can still find lower ones. A sputtered or ALD film isn't made so, and its structure may differ.", "known_errors": "At 34 sites r²SCAN's search was repeated with twice the effort and another seed. Of their 60 forms, 49 kept their energy within 0.05 eV. Seven came out lower, by up to 0.4 eV (about 30% of r²SCAN's gap), and four higher, by up to 0.75. Forms in five compositions were relaxed again in cells eight times as large, in r²SCAN at the lower cutoff and with no new search. Some bare vacancies then gave their electrons to the band, and fell by 0.4 to 1.5 eV (30% of r²SCAN's gap or more), so the small cell can hold forms that a film wouldn't. They were all three neutral ones whose filled level lay within 0.3 eV of the conduction edge, three of 13 from there to 0.7, and seven of nine at +1 within 0.6, but none of 13 deeper forms. With electrons kept at the defect, 39 levels moved by 0.05 eV (root mean square; 4% of that gap), and 81 formation energies by 0.06, but 20 others, in which more than five atoms move over 0.5 Å, by 0.18 (15%). At the same structures, 16 r²SCAN levels differed in VASP by 0.04 eV, and 40 formation energies by 0.07 (root mean squares; 3 and 5% of the gap). From each method's conduction edge, 29 levels lay on average 0.57 eV higher in r²SCAN than in the RPA with G₀W₀'s edge, and 0.40 higher in HSE06 (19 and 14% of G₀W₀'s gap). DD-PBE0's and HISS's differed from the RPA's by 2 and 5% of it (root mean squares), though their gaps are 17% wider. Those tests were made before starts that rearrange the film were added at −1. With about twice the starts, that form's energy then stayed within 0.05 eV at 11 of 16 sites, fell at two, by up to 0.7 eV (about half of r²SCAN's gap), and rose at three, by up to 0.5. In cells eight times as large, 20 forms with two electrons trapped beside one H were relaxed again too. Five of the nine whose filled level lay over r²SCAN's conduction edge or within 0.3 eV of it gave them to the band, but none of 11 deeper ones. With their electrons kept, their levels moved by 0.05 eV (root mean square; 3% of r²SCAN's gap). ", "lab_check": "We found no measured thermodynamic level or formation energy of this defect in an amorphous film, so those and their trends with composition are unchecked. In crystalline ZnO, r²SCAN makes H on an O site a shallow donor, as is observed. Five of hydrogen's harmonic wavenumbers in crystalline ZnO and In₂O₃ were 5.3% from measured ones in r²SCAN (root mean square, with the stretches' anharmonicity taken out), which just misses our bar of 5%. This defect's two were 8% low and 5% high. HSE06's gap of amorphous InGaZnO₄ is 21% under measured ones, and DD-PBE0's and HISS's are 8 to 9% over.", "cell": {"atoms": "In32 Ga16 Zn24 O96", "side_Å": 12.96, "film's_density_g/cm³": 6.04}, "site": "cell 4, site 132 (In3Zn), an O that was chosen at random, apart from its cell's others", "that_O_in_the_perfect_film": {"its_metals_(and_how_many_O_each_has)": "Zn at 2.05 Å (5 O), In at 2.12 Å (6 O), In at 2.14 Å (5 O), In at 2.38 Å (5 O)", "Bader_charge_e": -1.28, "electron's_potential_energy_over_the_mean_at_O_eV": 0.29, "atoms_within_3.5_Å_xyz": "O 0.00 0.00 0.00; Zn -0.08 0.96 -1.81; In -1.92 -0.90 0.09; In 1.73 -1.23 -0.22; In -0.60 1.49 1.76; O 2.48 0.32 1.02; O -2.46 1.06 0.84; O -2.22 0.22 -1.78; O 0.49 2.89 0.69; O -1.56 -1.58 2.12; O 0.36 -0.52 -3.02; Zn 2.30 2.13 0.23; O 2.00 1.84 -1.75; O 0.40 0.40 3.31; O 1.08 -2.95 -1.20; O -1.91 -2.58 -1.16"}, "cell's_gap_eV": {"r²SCAN": 1.03, "HSE06": 2.09, "DD-PBE0": 2.94, "HISS": 3.02, "HSE06, relaxed": 2.14}, "calculated_static_permittivity_in_the_correction": 13.1, "charges": [{"charge": "+1", "starting_structures": "24", "hydrogen_is": "H on metal", "hydrogen": [{"nearest_O_Å": 2.6, "its_metals": "In at 1.89 Å (4 O), In at 1.90 Å (5 O)", "Bader_charge_e": -0.47}], "from_the_chosen_site_Å": 0.72, "film's_change": {"furthest_move": "Zn by 0.37 Å"}, "atoms_within_3.5_Å_xyz": "H 0.00 0.00 0.00; In 1.74 -0.67 -0.32; In -1.88 -0.22 0.15; O 2.23 0.99 0.91; O -2.00 0.99 -1.70; Zn -0.14 1.82 -2.18; O -1.61 -0.95 2.14; O 1.10 -2.38 -1.30; O -1.94 -1.85 -1.19; O 0.38 0.19 -3.01; O -2.40 1.70 0.89; In -0.76 2.43 1.98; O 2.46 -1.83 1.31; In -0.65 -3.38 -0.60", "H's_wavenumbers_cm⁻¹": [1604, 685, 536], "formation_energy_eV": {"r²SCAN": 2.68, "HSE06": 2.64, "DD-PBE0": 3.02, "HISS": 3.18, "HSE06, relaxed": 2.67}, "of_which_the_images'_correction_in_r²SCAN_eV": 0.1, "a_lower_form_one_hop_away": {"hop": "from H on metal to a hydroxyl", "barrier_in_r²SCAN_eV": 1.52, "formation_energy_eV": {"r²SCAN": 2.51, "HSE06": 2.42, "DD-PBE0": 2.83, "HISS": 3.23, "HSE06, relaxed": 2.45}}, "to_add_for_a_free_energy_eV": {"for its O, against 0.2 bar of O₂": {"100 °C": -0.39}, "for its H, against 0.05 bar of H₂": {"100 °C": 0.29, "250 °C": 0.4}, "note": "Those two gases can't be in equilibrium together. In H₂, water sets a far lower potential for O, which wasn't calculated."}}, {"charge": "0", "starting_structures": "3, of which 3 gave electrons to the conduction band", "no_form": "r²SCAN found none here, and the hybrids weren't tried."}, {"charge": "−1", "starting_structures": "82, of which 63 gave electrons to the conduction band, 2 trapped their charge elsewhere in the film and 1 went to another place or bonding", "hydrogen_is": "H on metal", "hydrogen": [{"nearest_O_Å": 2.38, "its_metals": "Zn at 1.57 Å (3 O), In at 2.08 Å (5 O)", "Bader_charge_e": -0.46}], "trapped_electrons": {"of_the_highest_filled_level": "In with 4 O has 20% (and gains 0.64 e), In with 5 O has 14% (and gains 0.41 e)", "closest_of_those_metals": "In–In at 3.16 Å, against 3.68 in the perfect film"}, "from_the_chosen_site_Å": 1.92, "film's_change": {"furthest_move": "O by 0.70 Å", "move_over_0.5_Å": "1 O", "bonds_broken": "1 In–O and 1 Zn–O"}, "atoms_within_3.5_Å_xyz": "H 0.00 0.00 0.00; Zn 1.00 -0.23 -1.19; In -2.04 0.33 -0.27; O -1.41 -0.64 1.80; O 1.39 1.40 1.58; O 0.59 1.71 -1.79; O -1.83 -1.69 -0.81; O -1.57 2.07 0.83; In 0.30 2.73 0.13; In 0.23 0.18 2.76; In -0.77 -2.53 0.95; O 1.17 -1.82 -2.22; O 2.95 0.48 -0.99; Zn 3.20 0.66 1.04", "H's_wavenumbers_cm⁻¹": [1783, 805, 657], "trapped_electrons'_Kohn–Sham_level_eV": {"r²SCAN": 0.27, "HSE06": -0.19, "DD-PBE0": -0.94, "HISS": -0.6, "HSE06, relaxed": -0.43}, "formation_energy_eV": {"r²SCAN": 5.31, "HSE06": 4.91, "DD-PBE0": 4.6, "HISS": 5.01, "HSE06, relaxed": 4.85}, "of_which_the_images'_correction_in_r²SCAN_eV": 0.1, "to_add_for_a_free_energy_eV": {"for its O, against 0.2 bar of O₂": {"100 °C": -0.39}, "for its H, against 0.05 bar of H₂": {"100 °C": 0.32}, "note": "Those two gases can't be in equilibrium together. In H₂, water sets a far lower potential for O, which wasn't calculated."}}], "level_(+1/−1)_from_the_conduction_edge_eV": {"r²SCAN": 1.32, "HSE06": 1.14, "DD-PBE0": 0.79, "HISS": 0.91, "HSE06, relaxed": 1.09}, "that_level_with_the_lower_forms_one_hop_away_eV": {"r²SCAN": 1.4, "HSE06": 1.25, "DD-PBE0": 0.88, "HISS": 0.89, "HSE06, relaxed": 1.2}, "stable_charge_at_the_conduction_edge,_before_any_hop": {"r²SCAN": "+1", "HSE06": "+1", "DD-PBE0": "+1", "HISS": "+1", "HSE06, relaxed": "+1"}, "those_methods_agree_on_it": true, "formation_energy_of_this_site's_vacancy_with_no_H,_before_any_settling_elsewhere,_by_charge_eV": {"+2": {"r²SCAN": 2.72, "HSE06": 2.92, "DD-PBE0": 3.7, "HISS": 4.08}, "0": {"r²SCAN": 3.39, "HSE06": 3.15, "DD-PBE0": 3.21, "HISS": 3.63, "HSE06, relaxed": 3.14}}, "energy_of_filling_it_from_H₂,_for_each_H,_with_electrons_at_the_conduction_edge_eV": {"from charge 0 to +1": {"r²SCAN": -0.71, "HSE06": -0.52, "DD-PBE0": -0.2, "HISS": -0.45, "HSE06, relaxed": -0.47}, "from charge +2 to +1": {"r²SCAN": -0.04, "HSE06": -0.29, "DD-PBE0": -0.69, "HISS": -0.89}}, "notes": ["At charge −1, in r²SCAN and HSE06, the highest filled level lies over the conduction edge or within 0.3 eV of it, so in a larger cell the band may take its electrons.", "At charge −1, a start whose charge was trapped further off, and so doesn't count as this defect's, lay 0.6 eV lower in the search."], "note_on_the_runs": "A run of rough relaxations has up to four, with the time of all and the steps of the longest.", "run_times": ["rough r²SCAN relaxations of a search, in our DFT code, 14 runs (168 atoms): 55 to 322 s each on 8 vCPUs (AMD EPYC).", "relaxations with a learned potential, and not DFT, 2 runs (168 atoms): 3 to 7 s each on one shared H100.", "rough r²SCAN relaxations of a search, in our DFT code, 28 runs (168 atoms): 75 to 3,347 s each on 4 vCPUs (AMD EPYC, Intel Xeon).", "r²SCAN relaxation and single point, in our DFT code, 2 runs (168 atoms): 212 to 224 s each on 8 vCPUs (AMD EPYC).", "single points in HSE06, DD-PBE0, HISS, with the search for lower states, in our DFT code, 2 runs (168 atoms): 37 to 45 s each on one H200.", "HSE06 relaxation and single point, in our DFT code, 2 runs (168 atoms): 23 to 28 s each on one H200.", "r²SCAN force constants by finite differences, in our DFT code, 3 runs (168 atoms): 151 to 229 s each on 8 vCPUs (AMD EPYC).", "single points in HSE06, DD-PBE0, HISS, with the search for lower states, in our DFT code (168 atoms): 44 s on one H100.", "HSE06 relaxation and single point, in our DFT code (168 atoms): 25 s on one H100.", "the molecule O₂ in each method, in our DFT code (2 atoms): 291 s on 8 vCPUs (AMD EPYC).", "the molecule H₂ in each method, in our DFT code (2 atoms): 179 s on 8 vCPUs (AMD EPYC).", "r²SCAN relaxation and single point, in our DFT code (168 atoms): 13 s on one H200.", "single points in r²SCAN, HSE06, DD-PBE0, HISS, with the search for lower states, in our DFT code (168 atoms): 120 s on one H200.", "single points in HSE06, with the search for lower states, in our DFT code (168 atoms): 39 s on one H200."]}